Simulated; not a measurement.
{"formula": "InGaSnO5", "space_group": "P2/m", "property": "refractive index and optical absorption", "method": {"name": "r²SCAN by independent particles, moved to HSE06's gap, without excitons, local fields, phonons or spin–orbit coupling", "program": "dft", "known_error": "In our tests on 54 crystals with direct gaps over 1.2 eV, it missed the refractive index measured below the gap by 3% on average, while Abbe numbers were about a quarter too high, and absorption near the edge was often only half the measured."}, "notes": ["The onsets share the error of HSE06's gap. In our tests on 31 oxides and halides of Zn, Cd, Ga, In, Ge, Sn or Sb, HSE06's gap was nearly always narrower than the measured one, by 0.55 eV on average.", "The remaining notes are on the crystal's structure and ground state.", "The gap of an oxide of Zn, Cd, In or tetravalent Sn in r²SCAN is often half the real one."], "values": {"refractive_index_at_long_wavelengths": 1.87, "electronic_permittivity": 3.51, "refractive_index_at_589_nm": 1.91, "refractive_index_at_589_nm_by_polarisation": {"at 38° from a": 1.89, "at 48° from c": 1.9, "along b": 1.95}, "birefringence_at_long_wavelengths": 0.059, "birefringence_at_589_nm": 0.057, "abbe_number": 30, "onset_of_direct_absorption_at_1_per_μm_eV": 3.76, "onset_above_band_gap_eV": 0.51, "onset_of_direct_absorption_at_10_per_μm_eV": 4.74, "direct_absorption_at_589_nm_per_μm": 0, "efficiency_of_an_ideal_solar_cell_0.5_μm_thick_by_direct_absorption_percent": 1.0}, "structure": {"cell": {"a": 10.911, "b": 3.216, "c": 11.845, "beta": 99.16}, "sites": [["In", "2m", 0.3819, 0, 0.3299], ["In", "2n", 0.3031, 0.5, 0.0766], ["Ga", "2m", 0.4008, 0, 0.8483], ["Ga", "2n", 0.0853, 0.5, 0.2645], ["Sn", "1a", 0, 0, 0], ["Sn", "1c", 0, 0, 0.5], ["Sn", "2n", 0.3095, 0.5, 0.5926], ["O", "2m", 0.0482, 0, 0.334], ["O", "2m", 0.1852, 0, 0.0271], ["O", "2m", 0.3012, 0, 0.706], ["O", "2m", 0.3091, 0, 0.4845], ["O", "2m", 0.4273, 0, 0.1503], ["O", "2n", 0.0035, 0.5, 0.1156], ["O", "2n", 0.1156, 0.5, 0.548], ["O", "2n", 0.2538, 0.5, 0.2567], ["O", "2n", 0.3721, 0.5, 0.9164], ["O", "2n", 0.4953, 0.5, 0.636]], "relaxed_in": "r²SCAN", "starting_structure": "a calculated one from the Materials Project"}, "ground_state": {"method": "r²SCAN", "program": "dft", "energy_above_hull_meV_per_atom": 15, "magnetic_order": "none"}, "notes_on_the_results": {"notes": ["Every transition is moved up by 1.06 eV, which makes the least direct gap 3.26 eV, as in HSE06. That is also its band gap, to within 0.02 eV.", "The transition across r²SCAN's least direct gap, at Γ, is forbidden or nearly so: its Kane energy 2|p|²/m is under 0.01 eV. The first transition at that point whose mean Kane energy is 1 eV or more lies 0.52 eV higher.", "Direct absorption that is under 1 per μm, but can still matter in a thick piece, begins at the least direct gap of 3.26 eV.", "Some polarisation reaches 1 per μm at 3.37 eV, and at 4.09 eV all of them do, a spread of 0.72 eV. The first polarisation lies nearly perpendicular to the ab plane and the last along b, 90° apart."]}, "run_times": {"this_property": ["HSE06 single point with band energies (32 atoms, 24 k-points, bands at 2 k-points): 60 s on 16 vCPUs (AMD EPYC).", "r²SCAN single point with independent-particle optics, 2 runs (32 atoms, 40 k-points): 17 s (1 k-point for the optics, 45 empty bands) and 8.2 min (91 empty bands) on 16 vCPUs (AMD EPYC).", "Together these used 2.5 vCPU-hours."]}}